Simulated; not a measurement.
{"material": "amorphous Sb₂₈Ge₈Te₆₄", "family": "selector and phase-change alloys", "design": {"base": "Te", "second": "Sb", "second_percent": 28, "third": "Ge", "third_percent": 8, "fourth": null, "fourth_percent": 0}, "nominal_atomic_percent": {"Ge": 8.0, "Sb": 28.0, "Te": 64.0}, "method": "One cell of this glass, which learned potentials quenched from the melt and DFT then relaxed. One cell's values scatter about the glass's. The melts were cooled under a load, which was chosen to bring six trial glasses near their measured densities. So fast a quench leaves more disorder than a real glass has, and the composition may really crystallise or unmix. The cells were relaxed in r²SCAN+rVV10 at one k-point, without spin, first by VASP and then more tightly by our DFT code, which moved this cell's atoms by up to 0.14 Å. The density, the neighbours, the spectrum and HSE06's levels are our DFT code's, of the cells as it left them. The moduli, the formation energy and any dielectric constant are VASP's, of the cells as VASP had left them. A cell counts as relaxed if no force is over 0.15 eV/Å. A learned potential proposes how the ions follow a strain or a field, and directions in which it slides are pinned. That can leave one cell's modulus a fifth too high. The moduli are Voigt's averages, an upper bound. Neighbours are counted within 0.4 Å of the sum of their covalent radii but not across four-membered rings, and their means are over the atoms. The mean bond length averages each kind of bond's median. The formation energy is from the elements' crystals and molecules, whose runs had their own cutoff and k-meshes, with no correction. The electrons' responses are plain r²SCAN's. The spectrum is our DFT code's, of independent electrons on a 2×2×2 mesh, with the empty bands raised by HSE06's shift. Tauc's line is fitted where α is 100,000 to 400,000 per cm. The index is at 1550 nm, from that spectrum alone. The index leaves out the defects' absorption, below the Tauc gap or under 0.25 eV in r²SCAN. From that cut up to the foot of the range of Tauc's fit, or to 0.2 eV above the cut if that is higher, ε₂ is capped by a curve of Tauc's form, (1 − cut/E)², which is scaled to meet the spectrum there, so that ε₂ falls to zero with no step. That shape is a choice. The cut, and the share of ε₂ that the cap keeps, are the whole glass's. A nearly gapless cell's index can be a fifth from the others'. In plain r²SCAN this cell's gap is 0.54 eV at Γ, but 0.36 eV on the spectrum's mesh, so a gap at Γ overstates its band gap.", "check_against_measurements": {"summary": "Against measurements on chalcogenide films and glasses, this method's mean error, and its root-mean-square error in a change, were: density 3% low and 4% (32 cases, and 1 with no value); Young's modulus 14% low and 20% (32 cases); index 7% high and 11% (18 cases); dielectric constant κ 4% high and 24% (8 cases, and 2 with no value); Tauc gap 22% low and 29% (27 cases). Over amorphous materials of all sorts, they were 1% high and 2% for 50 bond lengths, and 1% high and 13% for 53 coordination numbers. Between like materials the Tauc gap did no better than predicting no change. There were too few cases to judge dielectric constant κ. No formation energy or thermal conductivity was compared. The check didn't have the cap on the spectrum, or our DFT code's relaxation, spectra and levels, so the errors with those are untested.", "properties": {"density": {"bar": "met", "least_change_taken_as_resolved": "10%"}, "Young's modulus": {"bar": "missed, with an error in a change of 20%, against a bar of 13% and 44% for predicting no change", "least_change_taken_as_resolved": "22%"}, "refractive index": {"bar": "missed, with an error in a change of 11%, against a bar of 3.5% and 22% for predicting no change", "least_change_taken_as_resolved": "13%"}, "mean bond length": {"bar": "missed, with an error in a change of 2.7% among films, against a bar of 2% and 22% for predicting no change", "least_change_taken_as_resolved": "4%"}, "mean coordination number": {"bar": "missed, with an error in a change of 13% (15% among films), against a bar of 10% and 69% for predicting no change", "least_change_taken_as_resolved": "17%"}}, "failed": {"Tauc gap, between like materials": "an error in a change of 29%, against a bar of 9% and 24% for predicting no change"}}, "atoms_in_the_cell": {"Ge": 8, "Sb": 28, "Te": 64}, "density_g_per_cm3": 5.774, "youngs_modulus_gpa": null, "mean_coordination": 2.58, "mean_bond_length_angstrom": 2.835, "formation_energy_ev_per_atom": 0.012, "refractive_index": 4.769, "tauc_gap_ev": 0.712, "bulk_modulus_gpa": null, "shear_modulus_gpa": null, "hse06_gap_between_levels_at_gamma_ev": 0.799, "failures": ["It gave no response to a field. As VASP had left it, its Born charges missed their sum rule by over 0.1 e an atom, as a stalled run's can, and it is left out."], "structure_from_the_learned_potential": {"cubic_cell_side_angstrom": 14.99, "positions_angstrom": {"Ge": [[7.41, 8.05, 14.235], [4.459, 9.989, 13.26], [3.506, 3.99, 11.048], [4.988, 8.86, 8.111], [4.76, 3.443, 3.985], [9.343, 2.295, 4.747], [0.639, 6.688, 1.094], [14.489, 7.496, 13.993]], "Sb": [[8.258, 12.054, 7.226], [3.689, 0.3, 10.519], [14.817, 3.474, 13.856], [3.06, 6.881, 5.126], [11.463, 0.718, 14.063], [11.708, 10.004, 12.238], [8.677, 5.96, 6.076], [1.419, 10.529, 6.814], [1.181, 12.357, 11.838], [10.771, 2.412, 10.82], [11.941, 4.108, 7.841], [3.294, 14.032, 4.013], [9.206, 5.667, 10.669], [1.379, 6.893, 8.794], [14.114, 9.228, 3.346], [7.241, 13.675, 12.009], [12.218, 4.2, 1.892], [7.787, 9.6, 10.99], [4.215, 5.718, 14.115], [12.969, 14.261, 6.391], [1.201, 11.206, 0.865], [0.336, 2.301, 9.24], [10.466, 10.778, 1.861], [6.929, 9.099, 3.014], [6.628, 2.773, 12.845], [11.083, 8.689, 8.464], [3.919, 14.109, 14.643], [6.133, 14.762, 3.884]], "Te": [[9.498, 3.52, 13.129], [13.268, 9.452, 0.418], [7.266, 10.782, 13.935], [14.21, 11.266, 8.887], [9.279, 4.921, 3.514], [5.616, 5.891, 4.058], [3.922, 6.092, 7.728], [2.628, 9.651, 9.271], [5.164, 8.221, 11.379], [14.927, 4.404, 7.372], [3.179, 13.568, 8.072], [10.007, 11.781, 13.958], [14.15, 5.889, 3.128], [9.105, 2.057, 2.097], [12.068, 5.557, 10.337], [8.02, 11.714, 2.941], [2.266, 3.431, 4.679], [13.518, 1.591, 12.157], [9.538, 14.391, 1.298], [6.63, 4.629, 0.193], [6.306, 11.445, 9.206], [12.784, 13.157, 14.481], [6.988, 0.079, 14.445], [2.574, 0.942, 6.05], [11.179, 9.198, 4.275], [12.09, 3.056, 4.665], [12.609, 0.892, 8.658], [14.912, 11.943, 3.692], [2.516, 0.814, 1.994], [0.593, 14.351, 8.835], [9.875, 7.742, 12.754], [4.013, 11.839, 1.379], [6.27, 2.016, 5.597], [4.062, 9.546, 5.452], [4.691, 8.181, 0.418], [8.086, 7.608, 8.822], [8.978, 3.402, 8.622], [8.004, 8.707, 5.605], [11.965, 10.653, 6.513], [10.186, 14.697, 11.658], [4.4, 12.728, 12.089], [9.009, 8.001, 1.463], [5.855, 12.691, 5.829], [12.714, 5.396, 14.052], [2.382, 4.756, 1.092], [14.09, 1.124, 4.624], [10.257, 14.338, 5.381], [1.078, 13.975, 14.176], [3.267, 2.696, 8.781], [3.435, 2.267, 13.012], [1.615, 5.739, 11.476], [0.107, 8.141, 6.129], [5.951, 4.868, 10.87], [6.466, 0.796, 10.223], [10.293, 11.143, 10.039], [4.917, 2.342, 1.579], [13.918, 2.024, 1.148], [13.305, 12.65, 11.737], [11.498, 6.506, 6.333], [1.69, 9.849, 13.167], [11.86, 13.355, 2.662], [13.669, 8.709, 9.915], [1.894, 8.673, 2.305], [8.928, 14.728, 7.846]]}}, "structure_relaxed_by_dft": {"cubic_cell_side_angstrom": 15.177, "positions_angstrom": {"Ge": [[7.716, 8.537, 14.57], [4.576, 9.89, 13.233], [3.43, 4.156, 11.08], [5.059, 8.906, 7.824], [4.632, 3.425, 3.988], [9.56, 2.364, 4.872], [0.782, 6.808, 1.103], [14.749, 7.569, 14.214]], "Sb": [[8.422, 12.267, 7.301], [3.7, 0.252, 10.652], [14.894, 3.582, 14.111], [2.703, 7.231, 5.097], [11.529, 0.768, 14.157], [11.63, 10.077, 12.654], [7.294, 5.788, 5.674], [1.575, 10.878, 6.911], [1.231, 12.438, 12.063], [10.834, 2.407, 10.784], [12.253, 4.257, 7.927], [3.396, 14.195, 4.186], [9.156, 5.624, 10.619], [1.402, 7.199, 8.945], [14.321, 9.374, 3.335], [7.298, 13.904, 11.995], [12.475, 4.448, 2.063], [8.08, 9.604, 10.829], [4.211, 5.365, 14.276], [13.165, 14.263, 6.525], [1.278, 11.29, 0.951], [0.289, 2.186, 9.483], [10.696, 11.029, 2.048], [6.91, 9.369, 3.028], [6.909, 2.748, 13.101], [11.68, 8.327, 8.598], [3.857, 14.267, 14.84], [6.227, 15.006, 4.036]], "Te": [[9.727, 3.508, 13.235], [13.595, 9.558, 0.453], [7.383, 11.056, 13.882], [14.397, 11.251, 9.12], [9.446, 5.022, 4.024], [5.379, 5.929, 3.57], [3.986, 6.308, 7.507], [2.791, 9.783, 9.257], [5.131, 8.153, 11.121], [15.092, 4.278, 7.611], [3.172, 13.758, 8.325], [10.126, 11.99, 14.201], [14.517, 6.062, 3.204], [9.41, 2.344, 2.186], [12.063, 5.821, 10.466], [8.232, 11.85, 3.146], [2.159, 3.389, 4.782], [13.687, 1.75, 12.346], [9.651, 14.793, 1.399], [6.65, 4.414, 0.256], [6.555, 11.599, 9.383], [12.895, 13.396, 14.623], [7.069, 0.234, 14.436], [2.597, 0.95, 6.167], [11.577, 9.383, 4.327], [12.303, 3.011, 4.929], [12.77, 0.782, 8.776], [15.139, 12.14, 3.511], [2.402, 0.708, 2.176], [0.521, 14.508, 8.927], [9.775, 7.766, 13.051], [4.107, 12.038, 1.401], [6.227, 2.173, 5.664], [3.918, 9.821, 5.362], [5.107, 8.099, 0.102], [8.535, 7.602, 8.701], [8.864, 3.373, 8.852], [7.803, 8.577, 5.578], [12.437, 10.639, 6.83], [10.282, 14.946, 11.71], [4.465, 12.923, 12.314], [9.014, 8.125, 1.597], [5.965, 12.964, 6.024], [12.87, 5.595, 14.486], [2.451, 4.806, 1.271], [14.127, 0.948, 4.652], [10.455, 14.37, 5.505], [1.056, 14.064, 14.367], [3.331, 2.74, 8.884], [3.455, 2.568, 13.151], [1.604, 5.937, 11.612], [0.239, 8.454, 6.26], [5.821, 5.441, 11.175], [6.429, 0.766, 10.238], [10.47, 11.07, 10.29], [4.782, 2.14, 1.66], [13.938, 2.173, 1.215], [13.49, 12.595, 11.984], [12.072, 6.598, 6.375], [1.799, 9.879, 13.263], [11.902, 13.638, 2.738], [14.168, 8.695, 10.261], [2.242, 8.759, 2.117], [9.169, 14.846, 8.012]]}}, "structure_as_vasp_had_left_it": {"cubic_cell_side_angstrom": 15.18, "positions_angstrom": {"Ge": [[7.709, 8.502, 14.566], [4.579, 9.922, 13.25], [3.41, 4.123, 11.099], [5.037, 8.849, 7.948], [4.661, 3.451, 4.034], [9.585, 2.357, 4.88], [0.814, 6.824, 1.104], [14.798, 7.583, 14.203]], "Sb": [[8.403, 12.261, 7.305], [3.672, 0.243, 10.639], [14.947, 3.58, 14.099], [2.709, 7.222, 5.115], [11.528, 0.782, 14.164], [11.666, 10.084, 12.619], [7.341, 5.824, 5.697], [1.603, 10.86, 6.937], [1.211, 12.469, 12.054], [10.832, 2.398, 10.793], [12.22, 4.259, 7.923], [3.422, 14.197, 4.155], [9.144, 5.62, 10.668], [1.347, 7.144, 8.941], [14.348, 9.387, 3.339], [7.268, 13.879, 12.018], [12.502, 4.447, 2.04], [8.072, 9.603, 10.86], [4.231, 5.422, 14.28], [13.148, 14.245, 6.503], [1.264, 11.318, 0.936], [0.226, 2.142, 9.476], [10.724, 11.037, 2.016], [6.951, 9.376, 3.037], [6.882, 2.758, 13.083], [11.638, 8.335, 8.591], [3.849, 14.295, 14.834], [6.257, 15.03, 4.037]], "Te": [[9.731, 3.498, 13.249], [13.62, 9.566, 0.444], [7.386, 11.042, 13.916], [14.4, 11.247, 9.133], [9.458, 5.022, 4.003], [5.393, 5.967, 3.613], [3.927, 6.257, 7.555], [2.759, 9.74, 9.306], [5.138, 8.139, 11.167], [15.072, 4.287, 7.63], [3.172, 13.741, 8.298], [10.145, 11.988, 14.19], [14.536, 6.075, 3.198], [9.381, 2.369, 2.192], [12.046, 5.813, 10.46], [8.261, 11.87, 3.124], [2.168, 3.393, 4.788], [13.71, 1.766, 12.324], [9.656, 14.82, 1.354], [6.688, 4.478, 0.214], [6.533, 11.588, 9.387], [12.899, 13.398, 14.608], [7.041, 0.239, 14.453], [2.611, 0.943, 6.16], [11.589, 9.372, 4.316], [12.327, 3.015, 4.908], [12.742, 0.772, 8.76], [15.12, 12.175, 3.499], [2.459, 0.752, 2.153], [0.508, 14.465, 8.886], [9.804, 7.772, 13.042], [4.11, 12.07, 1.409], [6.249, 2.178, 5.704], [3.958, 9.794, 5.424], [5.074, 8.127, 0.159], [8.483, 7.584, 8.736], [8.845, 3.366, 8.877], [7.9, 8.604, 5.578], [12.417, 10.637, 6.815], [10.261, 14.945, 11.733], [4.453, 12.903, 12.322], [9.048, 8.137, 1.585], [5.961, 12.925, 5.968], [12.921, 5.6, 14.468], [2.484, 4.819, 1.275], [14.149, 0.939, 4.653], [10.432, 14.383, 5.471], [1.029, 14.076, 14.384], [3.319, 2.717, 8.896], [3.489, 2.55, 13.183], [1.576, 5.906, 11.624], [0.232, 8.456, 6.261], [5.805, 5.396, 11.109], [6.415, 0.746, 10.251], [10.459, 11.075, 10.268], [4.847, 2.184, 1.692], [13.972, 2.167, 1.201], [13.479, 12.619, 11.946], [12.053, 6.6, 6.36], [1.789, 9.911, 13.266], [11.91, 13.664, 2.711], [14.111, 8.691, 10.275], [2.252, 8.79, 2.142], [9.118, 14.872, 7.972]]}}, "notes_on_the_results": {"why_null": "Values of youngs_modulus_gpa, bulk_modulus_gpa and shear_modulus_gpa that aren't known to be sound are left out."}, "run_times": ["melt and quench on a learned NEP in LAMMPS, and an anneal on PET-MAD-S 1.6, 6 runs (100 atoms): 879 to 1,218 s each on 4 vCPUs (AMD EPYC).", "r²SCAN+rVV10 relaxation in our DFT code, 5 runs (100 atoms): 134 to 340 s each on 8 vCPUs (AMD EPYC, Intel Xeon).", "r²SCAN optical spectrum and HSE06 levels in our DFT code, 5 runs (100 atoms): 132 to 189 s each on 16 vCPUs (AMD EPYC)."]}